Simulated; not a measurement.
{"formula": "HfV4B2", "space_group": "Cmmm", "property": "magnetic ground state among collinear orders", "method": {"name": "r²SCAN", "program": "dft", "known_error": "On metals of V to Ni other than oxides and halides in our tests, it told rightly whether a magnet has a net moment or is an antiferromagnet in 82 of 96, made strong magnets' net moments 14% too large on average, and gave moments to 13 of 22 that have no magnetic order. Its competing phases and elements may have used any of our builds. Put on one zero, their energies agreed within 0.13 meV per atom in nine of ten, but about one magnetic run in fifty ended in another state."}, "notes": ["The moments are spins alone, and a site's is that within a sphere whose radius is about 0.4 of its atom's shortest bond.", "A label such as V1 counts that element's sites, in the structure's order.", "The values with spin–orbit coupling rest on a further run, with no atom moved and the spins started along c. All the others leave it out.", "The polarisation is averaged over about 0.1 eV.", "Moments that are too large can reverse the polarisation's sign, as they do in iron.", "In our tests r²SCAN made most magnetic metals' net moments too large, a few by over half. A weak moment can be several times too large, and even a large one may not be real."], "caution": "Some of these results are doubtful; see the notes after them.", "structure": {"cell": {"a": 3.407, "b": 14.444, "c": 3.408}, "sites": [["Hf", "2a", 0, 0, 0], ["V", "4i", 0, 0.3294, 0], ["V", "4j", 0, 0.1702, 0.5], ["B", "4j", 0, 0.4389, 0.5]], "relaxed_in": "r²SCAN", "starting_structure": "a calculated one from the Alexandria database"}, "values": {"magnetic_order": "ferrimagnetic", "kind_of_order_is_decided_in_this_method": false, "net_moment_μB_per_formula_unit": 0.01, "magnetisation_T": 0.002, "site_moments_μB": {"V1": -0.28, "V2": 0.28}, "spin_polarisation_at_fermi_level_percent": 0, "with_spin_orbit": {"sizes_of_spin_moments_μB": {"V": 0.3}}, "without_it_on_the_same_k_points": {"sizes_of_spin_moments_μB": {"V": 0.3}}, "list_of_orders": [{"order": "the ground state's order (spins opposed in all of the V1–V2 pairs at 2.41 Å, none of the V1–V1 pairs at 2.84 Å and none of the V2–V2 pairs at 4.90 Å)", "energy_meV_per_magnetic_atom": -1.0}, {"order": "spins opposed in all of the V1–V2 pairs at 2.41 Å, all of the V1–V1 pairs at 2.84 Å and none of the V2–V2 pairs at 4.90 Å", "energy_meV_per_magnetic_atom": -0.7}, {"order": "spins opposed in all of the V1–V2 pairs at 2.41 Å, all of the V1–V1 pairs at 2.84 Å and all of the V2–V2 pairs at 4.90 Å", "energy_meV_per_magnetic_atom": -0.5}, {"order": "no moments", "energy_meV_per_magnetic_atom": 0}]}, "ground_state": {"method": "r²SCAN", "program": "dft", "energy_above_hull_meV_per_atom": 81}, "notes_on_the_results": {"notes": ["By their coarse meshes of k-points, the list's energies can be several meV off.", "The magnetic order is undecided, since the lowest states are too close to rank with confidence. The values are for one of them. Spins are opposed in all of the V1–V2 pairs at 2.41 Å and in none of the V1–V1 pairs at 2.86 Å. DFT often gives a metal weak moments that the real one lacks, so this one's may not be real.", "This is the lowest state found from 26 collinear starts. The list's distances and energies, per V, are from rougher runs with fewer k-points, on the structure relaxed from parallel spins. With the two compared states relaxed and with the full k-points, this state lies 1.8 meV per V below the state without moments. The list leaves out further states, from −0.4 up."]}}